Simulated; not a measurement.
{"formula": "Cu3TaTe3S", "space_group": "R3m", "property": "lattice thermal conductivity", "of": {"temperature_K": 600}, "method": {"name": "the phonons' Boltzmann equation with three-phonon, four-phonon and isotope scattering, and wave-like tunnelling between branches, on forces from r²SCAN+rVV10", "program": "The DFT code, phono3py 4.13 and FourPhonon 1.3, with our own scripts for the force constants", "known_error": "In our test of r²SCAN near 300 K on 7 crystals with such strongly damped phonons, it was typically a factor of 1.4 from the measured value, and mostly too low."}, "notes": ["Te and S are ordered here on sites with like surroundings, over which a real sample may mix them at random. The conductivity is the ordered model's. Scattering by disorder is left out, so the disordered alloy's may be several times lower, above all where it mixes unlike masses.", "The conductivity is a mean over directions, for the perfect lattice as it is at 0 K, whether or not that survives to this temperature.", "The force constants were fitted to the forces in 170 randomly displaced supercells, with Born charges found by perturbation theory with r²SCAN.", "The strongest bonds set the cubic forces' share, which says little of a loosely held atom.", "The carriers' medians are weighted by the heat that each mode carries, and that of the free path needn't be the product of the other two. These medians follow whichever modes still carry the heat, so more scattering can raise them.", "Branches are counted from the lowest at each wavevector.", "The phonons' mesh has 1,701 wavevectors, and a listed mode's share of the heat is that of all its equivalent wavevectors together. The modes nearest Γ also stand for the longer waves that the mesh misses, so their shares, and those of the lowest frequencies, depend on the mesh.", "Tunnelling between branches is in the conductivity, and is left out of the shares of the heat and of the medians.", "Wavevectors q are in the reciprocal axes of the conventional cell.", "The values leave out spin–orbit coupling.", "The remaining notes are on the crystal's structure and ground state.", "r²SCAN+rVV10 puts Cu's and Ag's filled d levels too high, so such a compound's gap is typically 0.6 to 1.1 eV too narrow, and can close."], "caution": "Some of these results are doubtful; see the notes after them.", "structure": {"cell": {"a": 8.12, "c": 10.245}, "sites": [["Cu", "9b", 0.161, 0.839, 0], ["Ta", "3a", 0, 0, 0.1705], ["Te", "9b", 0.1776, 0.8224, 0.2544], ["S", "3a", 0, 0, 0.9452]], "relaxed_in": "r²SCAN+rVV10", "starting_structure": "a calculated one, made by putting other elements into a structure from the Materials Project or the Crystallography Open Database and relaxing it with the learned potential PET-OMat"}, "values": {"conductivity_W_per_m_K": 2.4, "conductivity_by_axis_W_per_m_K": {"a": 2.5, "b": 2.5, "c": 2.3}, "isotopically_pure_conductivity_W_per_m_K": 2.4, "conductivity_in_100_nm_grains_W_per_m_K": 1.6, "conductivity_by_axis_within_one_100_nm_grain_W_per_m_K": {"a": 1.6, "b": 1.6, "c": 1.5}, "frequency_below_which_heat_is_carried_in_100_nm_grains_cm-1": {"50%": 41, "90%": 62}, "percent_of_heat_by_the_lowest_three_branches_in_100_nm_grains": 89, "lattice_thermal_diffusivity_mm2_per_s": 1.4, "isochoric_heat_capacity_MJ_per_m3_K": 1.68, "heat_carriers": {"median_free_path_nm": 42, "median_speed_km_per_s": 1.8, "median_lifetime_ps": 19, "percent_of_heat_capacity_that_carries_half_the_heat": 0.91}, "frequency_below_which_heat_is_carried_cm-1": {"50%": 34, "90%": 56}, "percent_of_heat_by_frequency_cm-1": {"0 to 10": 5, "10 to 20": 20, "20 to 30": 18, "30 to 40": 17, "40 to 50": 21, "50 to 60": 11, "60 to 70": 3, "over 70": 4}, "percent_of_heat_by_branch": {"1": 26, "2": 33, "3": 35, "4": 2, "5": 1, "6": 1, "7 to 24": 3}, "modes_that_carry_the_most_heat": [{"branch": 3, "at": "q = (1/9, 0, 0)", "equivalent_wavevectors": 6, "frequency_cm-1": 19, "speed_km_per_s": 3.5, "lifetime_ps": 67, "percent_of_heat": 4.8}, {"branch": 1, "at": "q = (1/9, 0, 0)", "equivalent_wavevectors": 6, "frequency_cm-1": 10, "speed_km_per_s": 1.9, "lifetime_ps": 160, "percent_of_heat": 3.4}, {"branch": 2, "at": "q = (1/9, 0, 0)", "equivalent_wavevectors": 6, "frequency_cm-1": 11, "speed_km_per_s": 2.0, "lifetime_ps": 130, "percent_of_heat": 3.2}, {"branch": 3, "at": "q = (0, 0, 1/7)", "equivalent_wavevectors": 2, "frequency_cm-1": 14, "speed_km_per_s": 3.0, "lifetime_ps": 150, "percent_of_heat": 2.5}, {"branch": 3, "at": "q = (0, 1/9, 1/7)", "equivalent_wavevectors": 6, "frequency_cm-1": 23, "speed_km_per_s": 3.2, "lifetime_ps": 47, "percent_of_heat": 2.4}, {"branch": 3, "at": "q = (1/9, 0, 1/7)", "equivalent_wavevectors": 6, "frequency_cm-1": 23, "speed_km_per_s": 3.2, "lifetime_ps": 45, "percent_of_heat": 2.3}, {"branch": 2, "at": "q = (0, 1/9, 1/7)", "equivalent_wavevectors": 6, "frequency_cm-1": 14, "speed_km_per_s": 2.0, "lifetime_ps": 85, "percent_of_heat": 1.6}, {"branch": 3, "at": "q = (1/9, 1/9, 1/7)", "equivalent_wavevectors": 12, "frequency_cm-1": 34, "speed_km_per_s": 3.1, "lifetime_ps": 20, "percent_of_heat": 1.5}], "heat_capacity_weighted_anharmonic_linewidth_percent_of_frequency": 4.4, "that_linewidth_without_four_phonon_scattering_percent": 1.5, "cubic_forces_at_classical_thermal_displacements_percent_of_harmonic": 26, "four_phonon_percent_of_heat_carrying_phonons_scattering": 14, "tunnelling_percent_of_conductivity": 3}, "ground_state": {"method": "r²SCAN+rVV10", "program": "dft", "energy_above_hull_meV_per_atom": 18, "magnetic_order": "none"}, "notes_on_the_results": {"notes": ["The conductivity would be 19% higher without four-phonon scattering, and unchanged in the relaxation-time approximation.", "Our own correction for the longest sound waves, which phono3py's mesh samples poorly, gives 11% of the conductivity.", "The grains' walls are taken to scatter every phonon. The conductivity in grains includes 0.07 W/(m K) of tunnelling, which was calculated again with the walls' scattering added to the modes' widths. The values by axis within one grain include tunnelling.", "By the fitted force constants, the lowest optical mode at Γ is 64 cm⁻¹, moving the atoms mostly perpendicular to c, with 65% of its kinetic energy on Te and 35% on Cu; and the lowest mode of the waves that double the cell, at q = (0, 0, 3/2), is 35 cm⁻¹, moving the atoms mostly perpendicular to c, with 68% of its kinetic energy on Te and 32% on Cu. Under 40 cm⁻¹ the fit can be off by tens of cm⁻¹, and can hide a weak instability. A mode can be low because its atoms are heavy, so these shares needn't show which atom is held most loosely.", "At 600 K its phonons are strongly damped. Heat then also shifts their frequencies, which is left out, and can change the value by a third or more.", "A separate calculation of its harmonic spectrum, by frozen waves, found no imaginary mode at its own wavevectors."]}, "run_times": {"this_property": ["Drawing of randomly displaced supercells: 2 s on 4 vCPUs (AMD EPYC).", "r²SCAN+rVV10 single point, 114 runs: from 5 s (32 atoms, 2×2×2 k-mesh) to 23 s (40 atoms, 16 k-points) on 16 vCPUs (AMD EPYC), summing to 22 min.", "r²SCAN+rVV10 single point, 60 runs: from 13 s (24 atoms, 2×2×2 k-mesh) to 28 s (24 atoms, 12 k-points) on 4 vCPUs (AMD EPYC), summing to 22 min.", "r²SCAN DFPT permittivity and Born charges with their ground state (8 atoms, 108 k-points, further k-points of its own for the field's response): 17 s on 16 vCPUs (AMD EPYC).", "phono3py and FourPhonon, phonon Boltzmann transport with three-phonon scattering and randomly sampled four-phonon processes, after a fit of force constants to given forces (8 atoms, 1,701 three-phonon q-points): 2.9 min on 16 vCPUs (AMD EPYC).", "Together these used 8.3 vCPU-hours."]}}